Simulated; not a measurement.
{"material": "amorphous Hf₄₉La₂₁Zr₁₇Al₁₃ oxynitride with 6% N", "family": "amorphous high-κ oxides", "design": {"base": "Hf", "second": "Zr", "second_percent": 17, "third": "Al", "third_percent": 13, "fourth": "La", "fourth_percent": 21, "nitrogen": 6}, "nominal_atomic_percent": {"Al": 4.68, "Hf": 17.65, "La": 7.56, "N": 3.84, "O": 60.15, "Zr": 6.12}, "method": "The learned potential PET-MAD-S 1.6 cooled 6 melts of about 99 atoms (starting temperature 4100 to 4500 K) at 89 to 99 K/ps, with its pressure corrected to DFT's, to 45% of their starting temperature, and then to 300 K in a few ps. r²SCAN+rVV10 then relaxed each glass's atoms and volume at 0 K. Springs kept the hot anions from pairing. So fast a quench leaves more disorder than a real glass has, and the composition may really crystallise or unmix. VASP then calculated the cells in r²SCAN+rVV10 at one k-point, without spin. A cell counts as relaxed if no force is over 0.15 eV/Å. A learned potential proposes how the ions follow a strain or a field, and directions in which it slides are pinned. That can leave one cell's modulus a fifth too high. The moduli are Voigt's averages, an upper bound. Neighbours are counted within 1.32 times the cation's usual distance to its three nearest anions, and their means are over the cations. The mean bond length averages each kind of bond's median. The formation energy is from the elements' crystals and molecules, whose runs had their own cutoff and k-meshes, with no correction. The electrons' responses are plain r²SCAN's. The spectrum is of independent electrons on a finer mesh, with the empty bands raised by HSE06's shift. Tauc's line is fitted where α is 30,000 to 200,000 per cm, and no gap is given where it ends well below the cells' lowest transitions. The index is at 633 nm, from ε∞ in a finite field, with that spectrum's dispersion.", "check_against_measurements": {"summary": "Against measurements on dense films and bulk glasses of oxides and oxynitrides, this method's mean error, and its root-mean-square error in a change, were: density 1% low and 5% (45 cases); Young's modulus 18% low and 21% (29 cases); index 1% high and 3% (34 cases); dielectric constant κ 3% low and 37% (76 cases); Tauc gap 13% low and 23% (31 cases, and 1 with no value). Over amorphous materials of all sorts, they were 1% high and 2% for 50 bond lengths, and 1% high and 13% for 53 coordination numbers. No formation energy or thermal conductivity was compared.", "properties": {"density": {"bar": "met", "least_change_taken_as_resolved": "12%"}, "Young's modulus": {"bar": "missed, with an error in a change of 21% (23% among films), against a bar of 11% and 64% for predicting no change", "least_change_taken_as_resolved": "26%"}, "refractive index": {"bar": "missed, with an error in a change of 4.1% among films, against a bar of 3.5% and 19% for predicting no change", "least_change_taken_as_resolved": "7%"}, "dielectric constant κ": {"bar": "missed, with an error in a change of 37% (45% among films), against a bar of 15% and 90% for predicting no change", "least_change_taken_as_resolved": "57%"}, "Tauc gap": {"bar": "missed, with an error in a change of 23%, against a bar of 9% and 39% for predicting no change", "least_change_taken_as_resolved": "26%"}, "mean bond length": {"bar": "missed, with an error in a change of 2.7% among films, against a bar of 2% and 22% for predicting no change", "least_change_taken_as_resolved": "4%"}, "mean coordination number": {"bar": "missed, with an error in a change of 13% (15% among films), against a bar of 10% and 69% for predicting no change", "least_change_taken_as_resolved": "17%"}}}, "density_g_per_cm3": {"mean": 7.305, "standard_error": 0.086, "cells": 6}, "youngs_modulus_gpa": {"mean": 120.005, "standard_error": 5.029, "cells": 6}, "refractive_index": {"mean": 2.089, "standard_error": 0.014, "cells": 4}, "static_dielectric_constant": {"mean": 19.199, "standard_error": 0.853, "cells": 4}, "tauc_gap_ev": {"mean": 4.444, "standard_error": 0.091, "cells": 4}, "mean_coordination": {"mean": 6.126, "standard_error": 0.086, "cells": 6}, "mean_bond_length_angstrom": {"mean": 2.18, "standard_error": 0.009, "cells": 6}, "formation_energy_ev_per_atom": {"mean": -3.54, "standard_error": 0.006, "cells": 6}, "reuss_lower_bound_on_youngs_modulus_gpa": 101.376, "neighbours": {"Al": {"N": {"number": 0.25, "median_distance_angstrom": 1.898}, "O": {"number": 4.143, "median_distance_angstrom": 1.795}}, "Hf": {"N": {"number": 0.39, "median_distance_angstrom": 2.103}, "O": {"number": 5.676, "median_distance_angstrom": 2.098}}, "La": {"N": {"number": 0.222, "median_distance_angstrom": 2.522}, "O": {"number": 7.089, "median_distance_angstrom": 2.517}}, "N": {"Al": {"number": 0.304, "median_distance_angstrom": 1.898}, "Hf": {"number": 1.783, "median_distance_angstrom": 2.103}, "La": {"number": 0.435, "median_distance_angstrom": 2.522}, "Zr": {"number": 1.174, "median_distance_angstrom": 2.119}}, "O": {"Al": {"number": 0.325, "median_distance_angstrom": 1.795}, "Hf": {"number": 1.669, "median_distance_angstrom": 2.098}, "La": {"number": 0.894, "median_distance_angstrom": 2.517}, "Zr": {"number": 0.546, "median_distance_angstrom": 2.127}}, "Zr": {"N": {"number": 0.75, "median_distance_angstrom": 2.119}, "O": {"number": 5.417, "median_distance_angstrom": 2.127}}}, "spectrum": {"note": "Near and below the gap it includes the defect states that so fast a quench leaves.", "photon_energy_ev": [3.4, 3.9, 4.4, 4.9, 5.4, 5.9, 6.4, 6.9, 7.4], "epsilon_2": [0.0, 0.0, 0.007, 0.185, 0.682, 1.319, 2.324, 3.41, 4.336]}, "notes_on_the_results": {"remarks": ["HSE06's highest filled and lowest empty levels at Γ, which may be a defect's, lie 4.63, 4.48, 4.40, 4.55 eV apart in the cells. It puts the six levels on each side of the gap 1.01 eV further apart, on average, than r²SCAN does.", "Tauc's line is fitted to the cells' mean r²SCAN spectrum of independent electrons, raised by that much, where α is 30,000 to 200,000 cm⁻¹. α first reaches 10,000 cm⁻¹ at 4.70 eV and 100,000 cm⁻¹ at 5.60 eV.", "The cells' own indices are 2.106, 2.121, 2.062, 2.067, and those cells' mean density is 7.373 g/cm³."]}, "run_times": ["melt and quench on the learned potential PET-MAD-S 1.6 (with VASP's single points, to correct its pressure), 6 runs (97 to 100 atoms): 3,718 to 4,695 s each on 4 vCPUs (Intel Xeon).", "r²SCAN+rVV10 relaxation in VASP, 6 runs (97 to 100 atoms): 408 to 2,100 s each on 16 vCPUs (AMD EPYC, Intel Xeon).", "r²SCAN response to a field in VASP, 4 runs (97 to 100 atoms): 1,719 to 3,006 s each on 16 vCPUs (AMD EPYC, Intel Xeon).", "r²SCAN+rVV10 force constants in VASP, 4 runs (97 to 100 atoms): 914 to 1,697 s each on 16 vCPUs (AMD EPYC, Intel Xeon).", "r²SCAN+rVV10 elastic constants in VASP, 6 runs (97 to 100 atoms): 1,038 to 2,237 s each on 16 vCPUs (AMD EPYC, Intel Xeon).", "HSE06 levels in VASP, 4 runs (97 to 100 atoms): 215 to 389 s each on 16 vCPUs (AMD EPYC, Intel Xeon).", "r²SCAN optical spectrum in VASP, 4 runs (97 to 100 atoms): 715 to 1,004 s each on 16 vCPUs (AMD EPYC, Intel Xeon)."]}